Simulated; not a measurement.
{"series": "Ag on Li's site in different crystals", "what_changes": "the host, in order of its band gap", "about": "These values are gathered from the members' own records, and the series may have further members that aren't given here. A pair of members is compared in the methods that have both. The methods disagree on it if two put it in opposite orders, each by more than any stated margin, and it's otherwise too close to tell if one is within that margin. Signs are counted likewise. A percentage is null where the mean size is within the margin. Agreement between methods doesn't show that they're right.", "quantities": [{"quantity": "the donor level, at which it stops being positive, in eV below the conduction-band bottom", "methods_and_checks": ["Each member is one guest atom in a supercell at one k-point, corrected for the cell's size, and usually by a larger cell in r²SCAN, which in narrow gaps has four. With VASP its structures were searched for in PBEsol and relaxed in r²SCAN, with rVV10 where that is named. The hybrids HSE06 and DD-RSH-CAM, in our DFT code, start mainly from those and from each other's, and r²SCAN's levels are set against HSE06's band edges, so the three aren't independent. Spin–orbit coupling is left out. Where an element has several sites, members may be on different ones. A value that isn't settled is left out, and the members' own records have further doubts. On 104 measured levels r²SCAN was 14% of the gap off on average, which passed our mark. It missed on 3d metals on a site and in Ge. On 105 measured levels HSE06 was 13% of the gap off on average, which passed our mark. It missed on 3d metals on a site, on interstitials and in Ge. On 98 measured levels DD-RSH-CAM was 16% of the gap off on average, which passed our mark. It missed on 3d metals on a site, on interstitials, in Ge, on single acceptors, on interstitial hydrogen and on 3d metals. The tests of the method as it's run here weren't blind: the calculation, and our rules for which values count, were refined after results on those cases had been seen, though nothing was fitted to them. In earlier blind tests against measurement, all three passed our mark on hydrogen and missed it on single donors, and r²SCAN passed it on 3d metals and missed it on single acceptors. A level in the gap is never negative, so the tally of signs says nothing here."], "members": [{"member": "LiNbO3 (R3c)", "r²SCAN": 3.05, "HSE06": 3.37, "DD-RSH-CAM": 3.9}, {"member": "LiTaO3 (R3c)", "r²SCAN": 3.58, "HSE06": 3.76, "DD-RSH-CAM": 4.29}], "agreement": {"margin": 0.05, "all methods": {"on_each_member's_sign": {"agree": 2, "disagree": 0}, "on_each_pair's_order": {"agree": 1, "disagree": 0}}, "HSE06 against r²SCAN": {"on_each_member's_sign": {"agree": 2, "disagree": 0}, "on_each_pair's_order": {"agree": 1, "disagree": 0}, "mean_difference": 0.25, "mean_absolute_difference_as_percent_of_the_mean_size": 7.5, "mean_absolute_difference_in_changes_between_members_as_percent_of_their_mean_size": 26.4}, "DD-RSH-CAM against r²SCAN": {"on_each_member's_sign": {"agree": 2, "disagree": 0}, "on_each_pair's_order": {"agree": 1, "disagree": 0}, "mean_difference": 0.78, "mean_absolute_difference_as_percent_of_the_mean_size": 23.5, "mean_absolute_difference_in_changes_between_members_as_percent_of_their_mean_size": 26.4}}}, {"quantity": "formation energy from the elements at 0 K, with the Fermi level in mid-gap, in eV", "methods_and_checks": ["The guest comes from its element at 0 K, and any atom that it replaces returns to its own, so no compound limits their chemical potentials. The Fermi level is in the middle of HSE06's gap, and each method has its own lowest charge there. The elements have r²SCAN's structures and magnetic orders in each method, but for weak moments and moves worth under 0.05 eV, and any change that r²SCAN found in a larger supercell is added in each. Unless it's noted otherwise, the r²SCAN and rev-vdW-DF2 values are VASP's, shifted by our DFT code's difference from it on single points in r²SCAN. The HSE06 value comes from the same code and supercells as its levels, with no dispersion forces. The rev-vdW-DF2 value comes from single points in VASP on r²SCAN's structures and spins, at each charge within 0.5 eV of the lowest in r²SCAN. HSE06's and rev-vdW-DF2's formation energies haven't been checked against measurements."], "members": [{"member": "LiNbO3 (R3c)", "r²SCAN": 4.21, "HSE06": 4.18, "rev-vdW-DF2": 4.25}, {"member": "LiTaO3 (R3c)", "r²SCAN": 4.27, "HSE06": 4.26, "rev-vdW-DF2": 4.35}], "agreement": {"margin": 0.1, "all methods": {"on_each_member's_sign": {"agree": 2, "disagree": 0}, "on_each_pair's_order": {"agree": 0, "disagree": 0, "too_close_to_tell": 1}}, "HSE06 against r²SCAN": {"on_each_member's_sign": {"agree": 2, "disagree": 0}, "on_each_pair's_order": {"agree": 0, "disagree": 0, "too_close_to_tell": 1}, "mean_difference": -0.02, "mean_absolute_difference_as_percent_of_the_mean_size": 0.5, "mean_absolute_difference_in_changes_between_members_as_percent_of_their_mean_size": null}, "rev-vdW-DF2 against r²SCAN": {"on_each_member's_sign": {"agree": 2, "disagree": 0}, "on_each_pair's_order": {"agree": 0, "disagree": 0, "too_close_to_tell": 1}, "mean_difference": 0.06, "mean_absolute_difference_as_percent_of_the_mean_size": 1.4, "mean_absolute_difference_in_changes_between_members_as_percent_of_their_mean_size": null}}}]}